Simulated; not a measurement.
{"formula": "C16H14Cl2CuN4S2", "space_group": "P2_1/c", "property": "Bader charges", "method": {"name": "r²SCAN+rVV10, with Bader's analysis of the density", "program": "our DFT code", "known_error": "In our tests on over 100 crystals, our DFT code's and VASP's mean charges of an element differed by 0.01 e in the median, and by about 0.3 e at most, in perchlorates, where our DFT code's match a calculation with all the electrons."}, "notes": ["Sites are numbered by element in the order of the structure's list, and are given only where an element's atoms differ by 0.05 e or more.", "A Bader charge is not an oxidation state: in a salt it's usually smaller, and in an alloy it also counts how the atoms share the space.", "Our own script averages the atoms' charges, and gives any maximum of the density on a bond between two like atoms of a non-metal or metalloid to those atoms.", "The remaining notes are on the crystal's structure and ground state.", "r²SCAN binds monovalent Cu in halides too weakly against divalent Cu and the metal, by 0.3 to 0.5 eV for each Cu atom in our tests against measurement. So it makes the real CuCl, CuBr and CuI unstable, and halides with less Cu too stable.", "Without a U, the gap in r²SCAN+rVV10 of a compound with moments on an open d shell can be several times too narrow.", "r²SCAN+rVV10 can choose the wrong magnetic order, or give one to a crystal that really has none."], "caution": "The crystal's structure or ground state is in some doubt; see the notes after the results.", "values": {"mean_charges_e": {"Cu": 1.0, "C": 0.24, "N": -1.29, "H": 0.09, "S": 0.13, "Cl": -0.63}, "charges_of_unlike_sites_e": {"C1": 0.02, "C2": 0.53, "C3": 0.58, "C4": 1.01, "C5": -0.1, "C6": -0.01, "C7": -0.04, "C8": -0.06, "H1": 0.1, "H2": 0.12, "H3": 0.1, "H4": 0.09, "H5": 0.1, "H6": 0.07, "H7": 0.06}, "mean_basin_volumes_Å3": {"Cu": 12.6, "C": 10.0, "N": 13.9, "H": 6.1, "S": 25.5, "Cl": 32.9}}, "structure": {"cell": {"a": 8.546, "b": 9.897, "c": 12.091, "beta": 122.36}, "sites": [["Cu", "2a", 0, 0, 0], ["C", "4e", 0.0043, -0.0156, 0.6559], ["C", "4e", 0.0303, 0.5204, 0.7488], ["C", "4e", 0.158, 0.5965, 0.1952], ["C", "4e", 0.2319, 0.5934, 0.4054], ["C", "4e", 0.4311, 0.2179, 0.9248], ["C", "4e", 0.4698, 0.1368, 0.4647], ["C", "4e", 0.4798, 0.0924, 0.5779], ["C", "4e", 0.4905, 0.0431, 0.3872], ["N", "4e", 0.0803, 0.5211, 0.375], ["N", "4e", 0.2737, 0.6332, 0.3194], ["H", "4e", 0.0883, 0.5149, 0.9446], ["H", "4e", 0.149, 0.5811, 0.7704], ["H", "4e", 0.1901, 0.635, 0.1255], ["H", "4e", 0.3187, 0.2088, 0.8219], ["H", "4e", 0.3961, 0.1616, 0.9861], ["H", "4e", 0.4639, 0.1654, 0.6379], ["H", "4e", 0.479, 0.0763, 0.2974], ["S", "4e", 0.3783, 0.6299, 0.5715], ["Cl", "4e", 0.1349, 0.2041, 0.063]], "relaxed_in": "r²SCAN+rVV10", "starting_structure": "a measured one from the Crystallography Open Database"}, "ground_state": {"method": "r²SCAN+rVV10", "program": "our DFT code", "energy_above_hull_meV_per_atom": 266, "magnetic_order": "ferromagnetic", "kind_of_order_is_decided_in_this_method": false}, "notes_on_the_results": {"notes": ["The remaining notes are on the crystal's structure and ground state.", "Its volume ends 6% smaller than in the measured structure from which it began. The calculation leaves out thermal and zero-point expansion.", "The magnetic order is undecided, since the lowest states are too close to rank with confidence. The spins lie 7.8 Å or more apart and hardly couple, so they would be paramagnetic at all but the lowest temperatures."]}, "run_times": {"this_property": ["Our DFT code, r²SCAN+rVV10 single point with Bader charges (78 atoms, 54 k-points, spin-polarised): 2.2 min on 16 vCPUs (AMD EPYC)."]}}